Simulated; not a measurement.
{"formula": "Mn3Fe4V6O24", "space_group": "P-1", "property": "band gap and magnetic moments under pressure", "method": {"name": "r²SCAN+U (U = 1.7 eV on Mn, 2.5 eV on Fe and 1 eV on V), from cells of slightly less and more volume with the shape and atoms relaxed, at 0 K", "program": "dft", "known_error": "In our tests of r²SCAN on nine mostly stiff crystals without moments, the gap's dE/d ln V was on average 1.0 eV from the measured one and its dE/dP 7 meV per GPa, though a soft crystal's error per GPa can be many times that, and those tests say nothing of a magnet's slopes."}, "notes": ["The remaining notes are on the crystal's structure and ground state.", "In our tests on oxides, the gap in r²SCAN with a U missed measured ones by 0.5 eV on average, and was about as often too wide as too narrow.", "r²SCAN+U can choose the wrong magnetic order, or give one to a crystal that really has none."], "structure": {"cell": {"a": 6.695, "b": 8.166, "c": 9.799, "alpha": 105.54, "beta": 106.14, "gamma": 102.47}, "sites": [["Mn", "1a", 0, 0, 0], ["Mn", "2i", 0.2856, 0.8049, 0.2942], ["Fe", "2i", 0.0461, 0.7102, 0.519], ["Fe", "2i", 0.3793, 0.455, 0.1083], ["V", "2i", 0.1026, 0.592, 0.8332], ["V", "2i", 0.2206, 0.1558, 0.7708], ["V", "2i", 0.3966, 0.2337, 0.3694], ["O", "2i", 0.0119, 0.2116, 0.6606], ["O", "2i", 0.0699, 0.5509, 0.6428], ["O", "2i", 0.1303, 0.5319, 0.1523], ["O", "2i", 0.13, 0.8023, 0.9161], ["O", "2i", 0.1824, 0.9395, 0.6906], ["O", "2i", 0.2168, 0.2038, 0.9558], ["O", "2i", 0.2366, 0.2873, 0.4684], ["O", "2i", 0.2559, 0.0246, 0.2342], ["O", "2i", 0.3317, 0.5356, 0.9226], ["O", "2i", 0.3561, 0.7624, 0.5043], ["O", "2i", 0.441, 0.3761, 0.2754], ["O", "2i", 0.4687, 0.2703, 0.7716]], "relaxed_in": "r²SCAN+U (U = 1.7 eV on Mn, 2.5 eV on Fe and 1 eV on V)", "starting_structure": "a calculated one from the Materials Project"}, "values": {"gap_slope_with_pressure_meV_per_GPa": -16.0, "gap_slope_with_log_volume_eV": 1.56, "least_direct_gap_slope_with_log_volume_eV": 1.56, "log_moment_slope_with_log_volume": 0.09, "hydrostatic_bulk_modulus_GPa": 97.5}, "ground_state": {"method": "r²SCAN+U", "program": "dft", "energy_above_hull_meV_per_atom": 0, "band_gap_eV": 1.44, "magnetic_order": "antiferromagnetic"}, "notes_on_the_results": {"notes": ["With 2% less and more volume (steps of 0.02 in ln V), and the shape and atoms relaxed, in the same magnetic order, the pressure changes by +2.01 and −1.89 GPa, which is a bulk modulus of 97.5 GPa. Each 1% of volume changes a by 0.21%, b by 0.33% and c by 0.35%, and the angles too.", "The r²SCAN+U gap changes by −34 meV when squeezed and by +28 meV when stretched, so dE/d ln V is 1.56 eV and dE/dP is −16.0 meV per GPa.", "The gap stays direct, so the least direct gap has nearly the same slope.", "The integral of the spin density's size, which is 0.91 μB per atom, changes by −0.18% when squeezed and by +0.18% when stretched, so d ln m/d ln V is 0.09."]}, "run_times": {"this_property": ["r²SCAN+U relaxation in a fixed cell, 9 runs (74 atoms, 60 k-points, spin-polarised): from 4.0 min (2 steps) to 12 min (5 steps) on 16 vCPUs (AMD EPYC), summing to 52 min.", "r²SCAN+U single point with band energies, 3 runs (74 atoms, 60 k-points, bands at 53 k-points, spin-polarised): 4.2 to 5.0 min each on 16 vCPUs (AMD EPYC), summing to 14 min.", "Together these used 17 vCPU-hours."]}}